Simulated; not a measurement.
{"formula": "ZrS2", "space_group": "P-3m1", "property": "the optical frequencies, with the atoms that move in each", "method": {"name": "lattice dynamics at Γ, starting from the crystal as relaxed in optB88-vdW", "program": "VASP 6.6.1", "run_in": "optB88-vdW", "as_run": ["VASP calculated the vibrations at Γ from displacements in optB88-vdW, for the relaxed crystal."], "in_general": "The harmonic frequencies at the zone centre of the primitive cell are calculated in the ground state's own method and magnetic order, for a metal or an insulator. They leave out the longitudinal shift, anharmonicity and the rest of the zone, so they can't show that a crystal is stable. Against 15 or more crystals' measurements, r²SCAN's and HSE06's highest frequency was typically 2 or 3% off, more if soft. Our DFT code gives the force constants, or VASP the forces on displaced atoms, from which our own scripts take them. The scripts impose the crystal's symmetry and the acoustic sum rule, and find the modes."}, "notes": ["VASP calculated the vibrations at Γ from displacements in optB88-vdW, for the relaxed crystal."], "structure": {"cell": {"a": 3.678, "c": 5.863}, "sites": [["Zr", "1a", 0, 0, 0], ["S", "2d", "1/3", "2/3", 0.2483]], "relaxed_in": "optB88-vdW", "starting_structure": "a calculated one from the Materials Project"}, "values": {"lowest_optical_vibration_at_Γ_in_cm⁻¹": 150, "highest_vibration_at_Γ_without_the_longitudinal_shift_in_cm⁻¹": 316}, "notes_on_the_results": {"notes": ["Optical vibrations at Γ in cm⁻¹, each with the element that has the largest share of its kinetic energy: 150 (×2, 59% S), 247 (×2, 100% S), 314 (100% S), 316 (59% S). In a polar crystal these are the transverse frequencies.", "Each element's frequency in cm⁻¹, if one of its atoms moved in every primitive cell, all in step, with the other atoms held, as a root mean square over sites and directions: Zr 141 and S 226. That leaves out the forces between an atom and its own copies, the nearest 3.7 Å away, so an atom that moved alone could be far faster. The root mean square of all the frequencies at Γ, with the three acoustic ones as zero, is 201 cm⁻¹."]}, "run_times": {"this_calculation": ["VASP, optB88-vdW forces in one displaced cell for Γ phonons, 4 runs (3 atoms, 450 k-points): 63 to 95 s each on 16 vCPUs, summing to 5.0 min."]}}